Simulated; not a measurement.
{"formula": "Sr3Mn2FeO9", "space_group": "P-3m1", "property": "phonon spectrum", "method": {"name": "harmonic phonons by finite displacements in r²SCAN+U", "program": "The DFT code for the forces and phonopy 4.13 for the interpolation, with our own scripts for the force constants and sums", "known_error": "In our tests on crystals that r²SCAN makes magnetic metals, the highest optical frequency at Γ, without any longitudinal shift, was typically 4% from the measured one and at worst 19% (12 crystals), but it gave a stable ferromagnet (hcp Co) a large imaginary mode in two programs."}, "notes": ["The force constants are from frozen waves at 4 distinct wavevectors, on a superlattice that is at least 10 Å across.", "The electrons are smeared by 0.15 eV, which weakens any anomaly that comes from the Fermi surface.", "The sums over the modes are given whether or not the crystal survives to each temperature, and leave out anharmonicity, thermal expansion, the electrons' part and the spins' part.", "The k-points can move a metal's low modes far: in our tests a denser mesh raised one by half in one metal, and made a large imaginary one real in another.", "An instability that the Fermi surface causes between the calculated wavevectors could be missed, as could a weak one to a uniform strain.", "The Debye temperature is that of a Debye spectrum with the same mean frequency, and can lie far from the usual one, which rests on the sound waves.", "The dispersion's lines are in the reciprocal axes of the conventional cell, and run from Γ up to the wave that doubles the primitive cell. A point with * is interpolated, which is least sure for the lowest branches, and can make a real mode imaginary.", "The remaining notes are on the crystal's structure and ground state.", "r²SCAN+U can choose the wrong magnetic order, or give one to a crystal that really has none."], "caution": "Some of these results are doubtful; see the notes after them.", "values": {"has_imaginary_modes": false, "highest_frequency_cm-1": 713, "optical_frequencies_at_gamma_cm-1": [131, 132, 136, 136, 136, 136, 154, 165, 165, 166, 167, 167, 183, 183, 189, 261, 265, 265, 277, 277, 277, 314, 331, 336, 336, 336, 336, 388, 388, 396, 396, 411, 428, 523, 523, 524, 524, 537, 572, 572, 654, 687], "frequencies_at_zone_boundary_cm-1": {"A": [92, 92, 95, 95, 107, 107, 110, 118, 123, 150, 150, 150, 184, 184, 190, 190, 204, 216, 246, 255, 273, 273, 298, 298, 313, 320, 320, 325, 325, 361, 368, 368, 385, 416, 416, 417, 497, 497, 558, 558, 568, 568, 598, 614, 713], "M": [110, 111, 114, 116, 118, 126, 126, 132, 135, 136, 187, 190, 204, 206, 219, 222, 229, 238, 251, 266, 270, 287, 296, 308, 315, 316, 325, 326, 350, 354, 355, 378, 384, 395, 398, 447, 488, 490, 503, 549, 564, 564, 624, 632, 673], "L": [116, 117, 119, 120, 124, 125, 130, 137, 147, 164, 173, 173, 190, 200, 202, 218, 224, 244, 272, 276, 278, 278, 291, 295, 296, 325, 328, 336, 343, 363, 367, 367, 371, 412, 419, 425, 492, 506, 515, 521, 563, 566, 608, 652, 658]}, "dispersion_cm-1": {"(ζ, 0, 0)": {"ζ = 0": [0, 0, 0, 131, 132, 136, 136, 136, 136, 154, 165, 165, 166, 167, 167, 183, 183, 189, 261, 265, 265, 277, 277, 277, 314, 331, 335, 335, 336, 336, 388, 388, 396, 396, 411, 428, 523, 523, 524, 524, 537, 572, 572, 654, 687], "ζ = 1/4*": [70, 70, 106, 121, 123, 129, 136, 137, 140, 145, 173, 175, 179, 189, 190, 197, 215, 226, 251, 262, 266, 272, 287, 295, 312, 321, 327, 342, 346, 354, 370, 378, 385, 387, 422, 435, 500, 500, 522, 542, 552, 568, 581, 663, 672], "ζ = 1/2": [110, 111, 114, 116, 118, 126, 126, 132, 135, 136, 187, 190, 204, 206, 219, 222, 229, 238, 251, 266, 270, 287, 296, 308, 315, 316, 325, 326, 350, 354, 355, 378, 384, 395, 398, 447, 488, 490, 503, 549, 564, 564, 624, 632, 673]}, "(ζ, ζ, 0)": {"ζ = 0": [0, 0, 0, 131, 132, 136, 136, 136, 136, 154, 165, 165, 166, 167, 167, 183, 183, 189, 261, 265, 265, 277, 277, 277, 314, 331, 335, 335, 336, 336, 388, 388, 396, 396, 411, 428, 523, 523, 524, 524, 537, 572, 572, 654, 687], "ζ = 1/3*": [112, 112, 113, 118, 118, 120, 133, 133, 137, 176, 177, 177, 203, 203, 203, 250, 250, 255, 255, 258, 258, 289, 300, 300, 309, 315, 315, 339, 339, 352, 366, 372, 372, 416, 420, 420, 489, 506, 506, 534, 534, 580, 639, 639, 659], "ζ = 1/2": [110, 111, 114, 116, 118, 126, 126, 132, 135, 136, 187, 190, 204, 206, 219, 222, 229, 238, 251, 266, 270, 287, 296, 308, 315, 316, 325, 326, 350, 354, 355, 378, 384, 395, 398, 447, 488, 490, 503, 549, 564, 564, 624, 632, 673]}, "(0, 0, ζ)": {"ζ = 0": [0, 0, 0, 131, 132, 136, 136, 136, 136, 154, 165, 165, 166, 167, 167, 183, 183, 189, 261, 265, 265, 277, 277, 277, 314, 331, 335, 335, 336, 336, 388, 388, 396, 396, 411, 428, 523, 523, 524, 524, 537, 572, 572, 654, 687], "ζ = 1/4*": [52, 52, 85, 121, 121, 125, 128, 129, 129, 143, 148, 148, 172, 172, 173, 196, 196, 217, 254, 269, 269, 271, 285, 285, 302, 323, 323, 341, 341, 349, 372, 372, 401, 410, 410, 423, 504, 504, 546, 546, 559, 571, 571, 641, 701], "ζ = 1/2": [92, 92, 95, 95, 107, 107, 110, 118, 123, 150, 150, 150, 184, 184, 190, 190, 204, 216, 246, 255, 273, 273, 298, 298, 313, 320, 320, 325, 325, 361, 368, 368, 385, 416, 416, 417, 497, 497, 558, 558, 568, 568, 598, 614, 713]}}, "density_of_states": {"bin_width_cm-1": 40, "percent_of_modes": [0, 1, 8, 14, 10, 7, 9, 8, 10, 8, 5, 0, 6, 5, 3, 3, 3, 1]}, "mean_frequency_cm-1": 310, "mean_frequency_by_element_cm-1": {"Sr": 131, "Mn": 308, "Fe": 247, "O": 377}, "debye_temperature_of_the_mean_frequency_K": 595, "widest_gap_cm-1": 38, "branch_groups": [{"branches": 36, "range_cm-1": [0, 447], "kinetic_energy_percent": {"O": 51, "Sr": 25, "Mn": 16}}, {"branches": 9, "range_cm-1": [485, 713], "kinetic_energy_percent": {"O": 96}}], "zero_point_energy_meV_per_atom": 57.6, "vibrational_free_energy_meV_per_atom": {"50 K": 58, "100 K": 56, "200 K": 47, "298 K": 29, "600 K": -64, "1000 K": -243}, "vibrational_entropy_J_per_K_mol_atoms": {"50 K": 1.0, "100 K": 4.8, "200 K": 13.6, "298 K": 21.1, "600 K": 36.6, "1000 K": 48.9}, "isochoric_heat_capacity_J_per_K_mol_atoms": {"50 K": 2.8, "100 K": 8.8, "200 K": 16.7, "298 K": 20.3, "600 K": 23.6, "1000 K": 24.4}, "isochoric_specific_heat_at_298_K_J_per_g_K": 0.532, "mean_on_site_force_constant_N_per_m": {"Sr": 94, "Mn": 340, "Fe": 216, "O": 156}, "rms_displacement_along_one_axis_at_298_K_Å": {"Sr": 0.076, "Mn": 0.052, "Fe": 0.058, "O": 0.083}, "rms_displacement_along_one_axis_at_0_K_Å": {"Sr": 0.039, "Mn": 0.034, "Fe": 0.037, "O": 0.058}, "rms_displacement_by_axis_at_298_K_Å": {"Sr": {"c": 0.076, "perpendicular to c": 0.076}, "Mn": {"c": 0.051, "perpendicular to c": 0.052}, "Fe": {"c": 0.058, "perpendicular to c": 0.058}, "O": {"c": 0.083, "perpendicular to c": 0.083}}}, "structure": {"cell": {"a": 5.448, "c": 6.678}, "sites": [["Sr", "1a", 0, 0, 0], ["Sr", "2d", "1/3", "2/3", 0.332], ["Mn", "2d", "1/3", "2/3", 0.8326], ["Fe", "1b", 0, 0, 0.5], ["O", "3e", 0.5, 0, 0], ["O", "6i", 0.1706, 0.8294, 0.6716]], "relaxed_in": "r²SCAN+U (U = 1.7 eV on Mn and 2.5 eV on Fe)", "starting_structure": "a calculated one from the Alexandria database"}, "ground_state": {"method": "r²SCAN+U", "program": "dft", "energy_above_hull_meV_per_atom": 29, "magnetic_order": "ferromagnetic"}, "notes_on_the_results": {"notes": ["The zone's boundary is listed only where a wave doubles the cell. The softest mode there has 69% of its kinetic energy on Sr, 17% on O and 14% on Mn, and moves the atoms mostly perpendicular to c. Sr moves furthest.", "It's calculated as a metal, without LO–TO splitting, so if the real crystal has a gap, the top of each band of modes may be too low.", "The forces are those of its calculated ferromagnetic order at 0 K.", "The remaining notes are on the crystal's structure and ground state.", "The ground state's Fermi level lies about 0.4 eV below a gap of about 0.7 eV, with 1 hole between them for every 15 atoms.", "The crystal comes out as a metal with its U, which suits insulators: a U favours moments, and an order of charges or orbitals that would open a gap can be missed."]}, "run_times": {"this_property": ["r²SCAN+U single point, 57 runs (spin-polarised): from 24 s (15 atoms, 800 k-points) to 7.6 min (30 atoms, 400 k-points) on 16 vCPUs, summing to 3.4 h.", "phonopy, phonon spectrum and thermal properties from given force constants (15 atoms): 3 s on 4 vCPUs (AMD EPYC).", "phonopy, phonon density of states from given force constants (15 atoms): 2 s on 4 vCPUs (AMD EPYC).", "phonopy, phonon dispersion from given force constants (15 atoms): 2 s on 4 vCPUs (AMD EPYC).", "Together these used 55 vCPU-hours."]}}